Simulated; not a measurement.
{"formula": "Ni3Ga2S2", "space_group": "R-3m", "property": "optical response and colour of a metal", "method": {"name": "r²SCAN", "program": "dft", "known_error": "In our tests on 21 metals, its reflectance near 633 nm missed the measured one by 4 percentage points in the median, but by 19 to 28 in copper, TiN and AuAl₂, and in an earlier test by 38 in VN."}, "notes": ["The spectrum is that of independent particles, without local fields or spin–orbit coupling. The free electrons' damping isn't calculated, but taken as 0.1 eV. The transitions between bands are smeared by 0.1 eV, and their lifetimes, which would smooth peaks and dips, are left out.", "A reflectance is a flat surface's at normal incidence, and the colour is that of its mirror reflection in daylight. They and ε are means over polarisations. The film is free-standing and has that mean ε, and the sunlight is AM1.5G. The sphere is far smaller than the wavelength, and a value for a range is a mean over photon energy. The dip is the lowest clear local minimum from 390 to 750 nm, and its place is only rough.", "These are the figures of the magnetic order that is given, and can change much with that order. The plasma energy and colour can be far off if the moments are false.", "The lowest plasmon is taken as the first energy at which ε₁ rises through zero with an ε₂ under 2, or under 5 if that zero is sharp. The strongest peak of energy loss can lie far higher. Over 8 eV ε₁ often grazes zero, so the plasmon can be many eV wide, and another zero could have counted. Its energy hasn't been tested against measurement."], "caution": "The crystal's structure or ground state is in some doubt; see the notes after the results.", "values": {"unscreened_plasma_energy_of_free_electrons_eV": 3.4, "least_unscreened_plasma_energy_over_polarisations_eV": 3.17, "polarisation_of_plasmon_and_onset": "none, as they are those of the mean ε", "lowest_plasmon_eV": 19.58, "interband_onset_eV": null, "reflectance_percent": {"450 nm": 41, "550 nm": 43, "633 nm": 45, "650 nm": 45}, "permittivity_at_633_nm": {"ε1": 3.5, "ε2": 14}, "dip_in_reflectance": {"wavelength_nm": 420, "reflectance_percent": 39}, "interband_ε2": {"0.5 eV": 61, "0.75 eV": 28, "1 eV": 20, "1.25 eV": 16, "1.5 eV": 13, "2 eV": 14, "3 eV": 11, "5 eV": 6.9}, "colour_CIELAB": {"L*": 72, "a*": 0, "b*": 3, "C*": 3}, "sunlight_absorbed_by_an_opaque_piece_percent": 50, "daylight_through_a_10_nm_film_percent": 34, "width_of_hyperbolic_range_eV": 0.0, "absorption_of_a_small_sphere_in_water_um2_per_um3": {"400 to 700 nm": 15, "700 to 1350 nm": 8.0}, "mean_interband_ε2_from_800_to_2500_nm": 24}, "structure": {"cell": {"a": 5.171, "c": 12.829}, "sites": [["Ni", "9d", 0.5, 0, 0.5], ["Ga", "3a", 0, 0, 0], ["Ga", "3b", 0, 0, 0.5], ["S", "6c", 0, 0, 0.2858]], "relaxed_in": "r²SCAN", "starting_structure": "a calculated one from the Alexandria database"}, "ground_state": {"method": "r²SCAN", "program": "dft", "energy_above_hull_meV_per_atom": 106, "magnetic_order": "ferromagnetic", "kind_of_order_is_decided_in_this_method": false}, "notes_on_the_results": {"notes": ["The free electrons' plasma energy is 3.40 eV (3.5 across c and 3.2 along c). The mean ε₁ first rises through zero at 1.47 eV, but with an ε₂ of 14 that is too damped to count as a plasmon. The lowest zero that is sharp, or has little loss, is the plasmon at 19.58 eV.", "Up to 8 eV, the mean ε₂ of the transitions between bands has local peaks of 14 at 3.6 eV and 9.2 at 6.6 eV. It is already over 1 at 0.3 eV, the lowest energy that is looked at, so no onset is given. A clear window, in which it stays under 1 just above the plasmon, is looked for only where the plasmon lies under 5 eV.", "At 633 nm, by axis, ε is 0.71 + 16i across c and 9.0 + 9.6i along c. Depending on the polarisation, it reflects 49% across c and 36% along c, a contrast of 13 points.", "The absorption of a small sphere of it in water has no strong, clear peak between 0.5 and 5 eV, but rises to 64 μm² per μm³ by 5 eV. The sphere's plasmon needs ε₁ near −3.5 and a small ε₂.", "From 4.17 eV to 5.18 eV, ε₁ is negative for one polarisation and positive for another, and that is the widest of several such stretches. But to count as hyperbolic it has to be larger in size than ε₂ in both, and no such range is 0.05 eV wide. Within that stretch it comes nearest at 4.64 eV, where ε is −1.0 + 7.0i across c and 2.5 + 8.3i along c.", "The remaining notes are on the crystal's structure and ground state.", "The magnetic order is undecided, since the lowest states are too close to rank with confidence. DFT often gives a metal weak moments that the real one lacks, so this one's may not be real."]}, "run_times": {"this_property": ["r²SCAN single point with independent-particle optics (7 atoms, 1,024 k-points, 95 bands, k·p interpolation between the k-points, spin-polarised): 2.7 min on 4 vCPUs (AMD EPYC)."]}}